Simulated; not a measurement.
{"formula": "Au4Zn2In", "space_group": "Cmcm", "property": "Bader charges", "method": {"name": "r²SCAN, with Bader's analysis of the density", "program": "our DFT code", "known_error": "In our tests on over 100 crystals, our DFT code's and VASP's mean charges of an element differed by 0.01 e in the median, and by about 0.3 e at most, in perchlorates, where our DFT code's match a calculation with all the electrons."}, "notes": ["Sites are numbered by element in the order of the structure's list, and are given only where an element's atoms differ by 0.05 e or more.", "A Bader charge is not an oxidation state: in a salt it's usually smaller, and in an alloy it also counts how the atoms share the space.", "Our own script averages the atoms' charges, and gives any maximum of the density on a bond between two like atoms of a non-metal or metalloid to those atoms.", "Electrons between the atoms, as in an electride, count as an atom's unless the density has a maximum there.", "The values leave out spin–orbit coupling."], "values": {"mean_charges_e": {"Au": -0.52, "Zn": 0.62, "In": 0.86}, "charges_of_unlike_sites_e": {"Au1": -0.48, "Au2": -0.69, "Au3": -0.46}, "mean_basin_volumes_Å3": {"Au": 21.0, "Zn": 11.9, "In": 16.7}}, "structure": {"cell": {"a": 4.922, "b": 7.476, "c": 13.551}, "sites": [["Au", "4a", 0, 0, 0], ["Au", "4c", 0, 0.4005, 0.25], ["Au", "8f", 0, 0.2872, 0.6291], ["Zn", "8f", 0, 0.3522, 0.0601], ["In", "4c", 0, 0.0441, 0.25]], "relaxed_in": "r²SCAN", "starting_structure": "a calculated one from the Alexandria database"}, "ground_state": {"method": "r²SCAN", "program": "our DFT code", "energy_above_hull_meV_per_atom": 78, "magnetic_order": "none"}, "run_times": {"this_property": ["Our DFT code, r²SCAN single point with Bader charges (14 atoms, 384 k-points): 12 s on 16 vCPUs (AMD EPYC)."]}}